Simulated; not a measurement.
{"formula": "GdCu3Mn4O12", "space_group": "Im-3", "property": "magnetic ordering temperature, exchange couplings and magnons", "method": {"name": "r²SCAN linear response, with a classical Monte Carlo", "program": "The DFT code and UppASD 6.0.2"}, "notes": ["These values belong to the calculated collinear order, which may well not be the real one, and another order would have others.", "The spins are turned slightly, with all the electrons free to relax, and the energy is mapped on E = −Σ J e·e over pairs of unit vectors, so a positive J favours parallel spins.", "In a ferrimagnet the Curie–Weiss temperature describes only the susceptibility far above the transition, and says little about the transition itself.", "The response leaves out the U with which the crystal was relaxed.", "The Curie–Weiss temperature is much rougher than an ordering temperature, and can have the wrong sign where couplings compete.", "A coupling's neighbours are the number of such pairs that an atom of its first site has, on average.", "The remaining notes are on the crystal's structure and ground state.", "r²SCAN+U can choose the wrong magnetic order, or give one to a crystal that really has none."], "caution": "Some of these results are doubtful; see the notes after them.", "structure": {"cell": {"a": 7.273}, "sites": [["Gd", "2a", 0, 0, 0], ["Cu", "6b", 0, 0.5, 0.5], ["Mn", "8c", 0.25, 0.25, 0.25], ["O", "24g", 0, 0.1793, 0.2986]], "relaxed_in": "r²SCAN+U (U = 3 eV on Cu and 1.7 eV on Mn)", "starting_structure": "a calculated one from the Materials Project"}, "values": {"curie_temperature_K": 304, "mean_field_temperature_K": 345, "curie_weiss_temperature_K": 93, "model_keeps_the_order": true, "magnon_bandwidth_meV": 91, "mean_spins_with_what_they_induce_μB": {"Gd": 6.97, "Mn": 2.49}, "chief_couplings": [{"pair": "Gd–Mn", "distance_Å": 3.15, "neighbours": 8, "spins": "opposed", "J_meV": -1.72}, {"pair": "Mn–Mn", "distance_Å": 3.64, "neighbours": 6, "spins": "parallel", "J_meV": 3.32}, {"pair": "Mn–Mn", "distance_Å": 5.14, "neighbours": 12, "spins": "parallel", "J_meV": 4.11}, {"pair": "Mn–Mn", "distance_Å": 6.3, "neighbours": 6, "spins": "parallel", "J_meV": 1.52}, {"pair": "Mn–Mn", "distance_Å": 6.3, "neighbours": 2, "spins": "parallel", "J_meV": -0.13}, {"pair": "Mn–Mn", "distance_Å": 7.27, "neighbours": 6, "spins": "parallel", "J_meV": 2.74}, {"pair": "Mn–Mn", "distance_Å": 8.13, "neighbours": 12, "spins": "parallel", "J_meV": -0.41}, {"pair": "Mn–Mn", "distance_Å": 8.13, "neighbours": 12, "spins": "parallel", "J_meV": -0.18}]}, "ground_state": {"method": "r²SCAN+U", "program": "dft", "energy_above_hull_meV_per_atom": 0, "magnetic_order": "ferrimagnetic", "kind_of_order_is_decided_in_this_method": false}, "notes_on_the_results": {"notes": ["An oxide or a halide without a gap is often a false metal, whose couplings can be far from the real crystal's.", "In this calculation it is a metal. The moment on Cu (0.58 μB) counts as induced, and not as a spin. Induced moments are by Hirshfeld's partitioning.", "All of one atom's couplings add up to: Gd +12.7, Mn +92.0 meV. In such a sum each counts as positive where it favours this order. The model fades them out between 12 and 24 Å, and each sum is of the faded ones, though the chief couplings are given whole. In the model, parallel spins lie 5.1 meV per spin above this order, with the structure held.", "In the model this order is stable against every small turn, so no spiral, canting or other order lies lower.", "The magnons are from linear spin-wave theory without anisotropy, and the long waves' energy doesn't go as the square of their wavevector, so no stiffness is given for them. The higher magnons would be broadened by the electrons' spin flips.", "The response is on a k-mesh of 512 points, with a smearing of 0.1 eV.", "A metal's distant couplings converge slowly. In our test on 142 metals of up to 16 atoms, by the force theorem, a k-mesh 1.5 times as fine, with the couplings faded out by 36 Å, changed the mean-field temperature by a median 1%. It changed those stiffnesses and magnon speeds that we would give as values by a median 3%, and one in ten by over 14%, and it reversed the order's stability against small turns in 9 of the metals.", "The remaining notes are on the crystal's structure and ground state.", "The magnetic order is undecided, since the lowest states are too close to rank with confidence.", "The Mn ions lie on a symmetry axis and, by a rough count from the net moment, may have their d level partly filled, and no run started from a Jahn–Teller distortion that alternates from ion to ion. So r²SCAN+U could have missed a gap that needs such a distortion, or an order of the orbitals or charges.", "The ground state's Fermi level lies about 0.6 eV above a gap of about 0.4 eV, with 1 electron between them for every 20 atoms.", "The crystal comes out as a metal with its U, which suits insulators: a U favours moments, and an order of charges or orbitals that would open a gap can be missed."]}, "run_times": {"this_property": ["r²SCAN single point (20 atoms, 5×5×5 k-mesh, spin-polarised, light settings): 60 s on 4 vCPUs (AMD EPYC).", "r²SCAN single point with exchange couplings (20 atoms, 8×8×8 k-mesh, spin-polarised): 13 min on 8 vCPUs (Intel Xeon).", "UppASD, classical Heisenberg Monte Carlo temperature scan with the model's ground state and spin waves (5 spins and 3,785 couplings per cell, supercells of some thousands of spins): 9.2 min on 2 vCPUs (AMD EPYC).", "Together these used 2.2 vCPU-hours."]}}